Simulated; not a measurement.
{"formula": "Ge3AsTe6", "space_group": "P2_1/m", "property": "band gap", "method": {"name": "HSE06, without phonons or spin–orbit coupling, but for the values that name the coupling", "program": "dft", "known_error": "In our tests HSE06 closed several narrow gaps, of up to 0.3 eV, and an optical one of 0.75 eV. A zero can also be false where the real crystal has a lower symmetry."}, "notes": ["The calculation keeps the crystal's symmetry, so it could miss a gap that needs orbitals or charges to order, or atoms to pair."], "values": {"band_gap_eV": 0.0, "band_gap_with_spin_orbit_eV": 0.0}, "structure": {"cell": {"a": 12.673, "b": 4.062, "c": 12.809, "beta": 118.83}, "sites": [["Ge", "2e", 0.0041, 0.25, 0.3409], ["Ge", "2e", 0.3544, 0.25, 0.9299], ["Ge", "2e", 0.7908, 0.25, 0.7671], ["As", "2e", 0.3751, 0.25, 0.5337], ["Te", "2e", 0.0022, 0.25, 0.131], ["Te", "2e", 0.149, 0.25, 0.689], ["Te", "2e", 0.3912, 0.25, 0.3354], ["Te", "2e", 0.5564, 0.25, 0.159], ["Te", "2e", 0.749, 0.25, 0.9707], ["Te", "2e", 0.7886, 0.25, 0.5287]], "relaxed_in": "r²SCAN+rVV10", "starting_structure": "a calculated one from the Alexandria database"}, "ground_state": {"method": "r²SCAN+rVV10", "program": "dft", "energy_above_hull_meV_per_atom": 81, "band_gap_eV": 0.0, "band_gap_with_spin_orbit_eV": 0.0, "magnetic_order": "none"}, "notes_on_the_results": {"notes": ["When HSE06 is made self-consistent with spin–orbit coupling, there is still no gap.", "The remaining notes are on the crystal's structure and ground state.", "Another structure of this formula, one from our own calculations in space group R3, lies 69 meV per atom below the crystal."]}, "run_times": {"this_property": ["HSE06 single point with band energies (20 atoms, 36 k-points, bands at 11 k-points): 2.2 h on 32 vCPUs (AMD EPYC).", "r²SCAN+SOC single point with band energies (20 atoms, 48 k-points, with a search for the band edges over many further k-points): 79 s on 16 vCPUs (AMD EPYC).", "HSE06+SOC single point with band energies (20 atoms, 36 k-points, bands at 4 k-points): 22 min on 8 vCPUs (AMD EPYC).", "r²SCAN single point (20 atoms, 18 k-points): 18 s on 4 vCPUs (AMD EPYC).", "r²SCAN single point (20 atoms, 168 k-points): 24 s on 16 vCPUs (AMD EPYC).", "r²SCAN single point with band energies (20 atoms, 84 k-points, bands at 132 k-points): 45 s on 16 vCPUs (AMD EPYC).", "Together these used 76 vCPU-hours."]}}